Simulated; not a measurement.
{"reaction": "[VO₂(H₂O)₄]⁺ + H⁺ + e⁻ ⇌ [VO(OH)(H₂O)₄]⁺", "what": "Reduction of V(V) with only water's ligands, at a net charge of +1, to V(IV), with a proton for each electron", "about": "An equilibrium in water at 25 °C and infinite dilution, of the sort that decides what wet etches, cleans and polishes dissolve and keep in solution. A complex here has one central atom, and is given in its lowest form found, with whatever number of bound waters that has. Ions and ligands are crossed to fill series, so many of these species would really precipitate, polymerise or react further, or form too slowly to be seen, and none of that is considered.", "series": ["Reduction of M(V) with only water's ligands, at a net charge of +1, to M(IV), with a proton for each electron", "Reduction of V(V) with only water's ligands, at a net charge of q, to V(IV), with a proton for each electron"], "method": {"solvent": "There are two models of the water, both inside a continuum. The fuller one gives each solute 12 explicit outer waters, beyond any that are bound to its centre. The other has no outer waters. The continuum has no hydrogen bonds, and hydrates small or highly charged ions too weakly, so without outer waters a reaction that neutralises charge is often too favourable by many powers of ten.", "structures": "The learned potential OrbMol-v2, with a cheap continuum and corrections from DFT, searched the number of bound waters, the donors, the protons' places, the shape and the conformation. The lowest forms were then relaxed in B3LYP-D4 by PySCF, in C-PCM water with SMD's radii, with def2-SVP on H to F, def2-TZVP on heavier atoms (less the main groups' f functions), and diffuse functions on N, chalcogens and halogens. They were ranked by their free energy in ωB97M-V, the main method, less 8 kJ/mol for each bound water, which is our estimate of its gain from outer waters. The lowest was given outer waters, as were any close second and any likely form with one or two more bound waters, which may last only among outer ones. The lowest of those was then taken, by that method and the potential's vibrations, or by DFT's own where those were in doubt. It's used in every method. The model with no outer waters uses the form from which that cluster was begun, which needn't be its own lowest. Except under its clusters, a species is described below as it is with no outer waters.", "outer_waters": "The learned potential searched about 250 arrangements of the outer waters on that form, and B3LYP-D4 relaxed the whole of the likeliest cluster in which the solute keeps its protons and ligands. Its vibrations are from one-sided differences of DFT's forces, less the potential's estimate of their anharmonic error. A solute X has the chemical potential of X(H₂O)₁₂, less that of (H₂O)₁₂ at a twelfth of the liquid's concentration. One minimum so stands for the liquid's many arrangements. Bound waters may come off as it relaxes, which leaves more than 12 outer ones, and those further ones are subtracted at water's own chemical potential. The solute's conformation isn't searched again among the waters, so it may keep an inner hydrogen bond that they would really open. A free ligand, or an ion with only water's ligands, usually has the mean of two or three independent searches. Any CCSD(T) value with outer waters is ωB97M-V's, plus what CCSD(T) changes in the reaction without them, in which each proton is for this counted as H₃O⁺ less H₂O. There is none if a species has another form among the waters.", "free_energies": "All methods share the terms for nuclear motion: a rigid rotor with B3LYP-D4's unscaled harmonic vibrations, from differences of its forces, with Grimme's free-rotor entropy for modes under about 100 cm⁻¹. Small imaginary wavenumbers, which waters' nearly free turns often give, count as real. The terms include the spin's multiplicity and the symmetry number, which for a complex and its clusters is that of its donors on the nearest ideal polyhedron, halved if it's chiral and its ligand isn't. A linear complex has the whole molecule's, if that is larger. Other forms, conformers and orbital degeneracy aren't counted. Solutes are at 1 mol/L, and water is the pure liquid.", "stand_ins": "So it searched again, with a closed-shell element standing in for the centre, for the outer waters of [VO₂(H₂O)₄]⁺. DFT relaxed both results with the real element, and the second was taken if it was clearly lower or a new form.", "energies": "Final energies are single points by PySCF, in the def2-TZVPD basis with density fitting, in SMD's continuum of water at 25 °C, with SMD18's radii for Br and I and at least 2 Å for each metal. Elements past Kr have def2's scalar-relativistic core potentials, and there is no other relativity, no spin–orbit coupling and no counterpoise correction. The second continuum is C-PCM, with 1.2 times the van der Waals radii (1.32 Å for H, and at least 2.4 Å for metals) and no surface tensions. The values in a vacuum are on the same structures. There most ions with two or more negative charges don't bind their last electrons, which only the basis holds in. Open shells are unrestricted. Several fillings of the centre's open shell were tried where its levels lie close.", "water": "With outer waters, a water molecule's chemical potential is the step from (H₂O)₁₂ to (H₂O)₁₃, by the means of about 16 searches of each. Without them, it's that of one molecule in the continuum, at 55.34 mol/L.", "electrons": "The electron is at the standard hydrogen electrode, with H₂ gas at 1 bar calculated in the same method.", "properties": "Charges, spins and Wiberg's bond orders are of ωB97M-V's orbitals in SMD, in intrinsic atomic orbitals that are built on the free atoms' Hartree–Fock orbitals. The frontier levels are that calculation's too, where the lowest empty one is often a diffuse state, and the dipole is about the centre of mass.", "tests": "Of 464 species that were searched again with twice the starts, 13 came out over 14 kJ/mol lower with outer waters, which is 2.5 powers of ten in a constant, and 13 as much higher. The largest fall was 25 kJ/mol. Of 925 searches of outer waters on ions that had several, 1 ended over 25 kJ/mol above their middle one, or the lower of two. Such a stray is left out, but wouldn't be noticed in a complex with a ligand, which nearly always has only one. In 189 reactions with no outer waters, ωB97M-V/def2-QZVPPD was 2.9 kJ/mol from the main method on average (4.2% of their free energies' mean size). In 189 reactions with no outer waters, ωB97M-V by Psi4 was 0.9 kJ/mol from the main method on average (1.3% of their free energies' mean size).", "runs": "The runs below include those on rival forms, whose warnings needn't apply to the forms that are used."}, "results": [{"model": "with 12 outer waters", "equation": "[VO₂(H₂O)₄]⁺ + H⁺ + e⁻ ⇌ [VO(OH)(H₂O)₄]⁺", "known_error": "Against 76 potentials that were measured, or follow from measured constants, ωB97M-V's values with 12 outer waters were 0.20 V off on average (34% of their mean size), with a mean error of +0.12. The other methods' average misses were: PBE0-D3(BJ) 0.19, r²SCAN-D4 0.31, CCSD(T) 0.08 (on 12). Between like-charged cases that differ only in the ion or the ligand, the 104 changes were off by 35% of their measured mean size, and 96% of the 83 of 0.2 V or more had the right sign. Within one oxidation state, the 46 changes were off by 14% of their measured mean size, and 100% of the 35 of 0.2 V or more had the right sign. The check of ωB97M-V, whose marks were 0.3 V, 50% and 85%, was passed. For the 6 with this case's charges, the mean error was +0.16, with a standard deviation of 0.28. For the 47 with only water's ligands, the mean error was +0.14, with a standard deviation of 0.27. Too few have this ion to give an error for those.", "scatter": "Independent searches of one solute's outer waters scatter by about 6 kJ/mol, which here is a standard deviation of about 0.05 in the value.", "standard potential against the hydrogen electrode, in V": {"ωB97M-V": 1.14, "PBE0-D3(BJ)": 0.99, "r²SCAN-D4": 0.42}, "agreement": "The 3 methods agree in sign, and span 0.72, or 63% of ωB97M-V's value. They share the structures and the model of the water, whose errors aren't in that spread."}, {"model": "with no outer waters", "equation": "[VO₂(H₂O)₄]⁺ + H⁺ + e⁻ ⇌ [VO(OH)(H₂O)₄]⁺", "known_error": "Against 76 potentials that were measured, or follow from measured constants, ωB97M-V's values with no outer waters were 0.47 V off on average (83% of their mean size), with a mean error of +0.43. The other methods' average misses were: PBE0-D3(BJ) 0.36, r²SCAN-D4 0.27, LC-ωPBE-D3(BJ) 0.44, CCSD(T) 0.29 (on 12). Between like-charged cases that differ only in the ion or the ligand, the 104 changes were off by 29% of their measured mean size, and 99% of the 83 of 0.2 V or more had the right sign. Within one oxidation state, the 46 changes were off by 18% of their measured mean size, and 100% of the 35 of 0.2 V or more had the right sign. The check of ωB97M-V, whose marks were 0.3 V, 50% and 85%, was missed. For the 6 with this case's charges, the mean error was +0.26, with a standard deviation of 0.21. For the 47 with only water's ligands, the mean error was +0.43, with a standard deviation of 0.37. Too few have this ion to give an error for those.", "standard potential against the hydrogen electrode, in V": {"ωB97M-V": 1.19, "PBE0-D3(BJ)": 1.06, "r²SCAN-D4": 0.52, "LC-ωPBE-D3(BJ)": 1.17}, "agreement": "The 4 methods agree in sign, and span 0.67, or 56% of ωB97M-V's value. They share the structures and the model of the water, whose errors aren't in that spread.", "in_another_continuum": {"ωB97M-V in C-PCM": 1.17}}], "change_per_unit_of_pH_V": -0.059, "free_energy's_parts_kJ_per_mol, with H₂ as the reductant": {"ωB97M-V energy in a vacuum": -137.3, "ωB97M-V SMD solvation": 3.0, "B3LYP-D4 nuclear motion, with spin and symmetry": 19.4, "total with no outer waters": -114.8, "ωB97M-V change to the model with outer waters": 4.9, "total with 12 outer waters": -109.9}, "species": [{"species": "[VO₂(H₂O)₄]⁺", "spin": "singlet", "coordination_number": 6, "shape": "distorted octahedral", "opposite_each_other": ["H₂O and H₂O", "H₂O and O", "H₂O and O"], "bonds_to_the_centre": [{"donor": "O", "B3LYP-D4_lengths_Å": [1.603, 1.603], "ωB97M-V_bond_orders": [1.93, 1.93]}, {"donor": "H₂O", "B3LYP-D4_lengths_Å": [2.057, 2.058, 2.253, 2.256], "ωB97M-V_bond_orders": [0.34, 0.34, 0.18, 0.18]}], "ωB97M-V_charges_e": {"V": 1.41, "H₂O, on average": 0.17, "O, on average": -0.55}, "most_positive_proton": {"on": "O", "ωB97M-V_charge_e": 0.45, "B3LYP-D4_bond_length_Å": 0.973}, "ωB97M-V_levels_eV": {"highest filled": -10.838, "lowest empty": -0.343}, "ωB97M-V_dipole_D": 14.75, "ωB97M-V_SMD_solvation_energy_kJ_per_mol": -408.0, "B3LYP-D4_zero_point_energy_kJ_per_mol": 280.5, "symmetry_number": 2, "searched": {"relaxations by the learned potential": 264, "constitutions ranked by DFT": 20, "forms that DFT began to relax": 6}, "other_forms": [{"form": "[VO₂(H₂O)₃]⁺", "spin": "singlet", "shape": "trigonal bipyramidal", "donors": {"H₂O": 3, "O": 2}, "free_energy_above_it_with_no_outer_waters_kJ_per_mol": {"ωB97M-V": 1.6, "PBE0-D3(BJ)": -1.0, "r²SCAN-D4": 6.1, "LC-ωPBE-D3(BJ)": -2.3}}, {"form": "[VO(OH)₂(H₂O)]⁺", "spin": "singlet", "shape": "tetrahedral", "donors": {"O": 1, "H₂O": 1, "OH": 2}, "free_energy_above_it_with_no_outer_waters_kJ_per_mol": {"ωB97M-V": 14.8, "PBE0-D3(BJ)": 5.2, "r²SCAN-D4": 15.1, "LC-ωPBE-D3(BJ)": 8.6}}], "B3LYP-D4_harmonic_wavenumbers_cm⁻¹": "52 128 139 143 160 166 176 187 205 236 258 266 270 307 365 383 400 416 446 503 521 564 669 694 708 962 1023 1576 1579 1589 1639 3713 3715 3753 3755 3788 3788 3828 3829", "B3LYP-D4_atoms_Å": "V 0.000 0.000 0.000; O 0.340 1.861 -0.810; O 0.517 0.324 1.483; O -1.292 -0.309 -1.820; O -1.009 -1.709 0.540; O 1.212 -0.709 -0.773; O -1.943 1.036 0.491; H -0.387 2.491 -0.658; H 0.527 1.877 -1.764; H -1.948 0.362 -2.071; H -0.775 -0.483 -2.623; H -1.603 -2.053 -0.150; H -1.537 -1.646 1.356; H -2.781 0.693 0.142; H -2.078 1.134 1.447", "its_clusters_with_outer_waters": [{"hydrogen_bonds_given_to_the_outer_waters": 8, "hydrogen_bonds_taken_from_them": 4, "ωB97M-V_charge_on_them_e": 0.47, "B3LYP-D4_bonds_to_the_centre_Å": {"O": [1.614, 1.616], "H₂O": [2.021, 2.034, 2.223, 2.29]}, "ωB97M-V_chemical_potential_less_that_with_no_outer_waters_kJ_per_mol": -29.9}, {"hydrogen_bonds_given_to_the_outer_waters": 8, "hydrogen_bonds_taken_from_them": 4, "ωB97M-V_charge_on_them_e": 0.47, "B3LYP-D4_bonds_to_the_centre_Å": {"O": [1.613, 1.618], "H₂O": [2.015, 2.041, 2.238, 2.266]}, "ωB97M-V_chemical_potential_less_that_with_no_outer_waters_kJ_per_mol": -30.5}, {"hydrogen_bonds_given_to_the_outer_waters": 8, "hydrogen_bonds_taken_from_them": 3, "ωB97M-V_charge_on_them_e": 0.52, "B3LYP-D4_bonds_to_the_centre_Å": {"O": [1.615, 1.62], "H₂O": [2.019, 2.035, 2.179, 2.3]}, "ωB97M-V_chemical_potential_less_that_with_no_outer_waters_kJ_per_mol": -39.1}], "the_first_cluster's_B3LYP-D4_atoms_Å": "V 0.000 0.000 0.000; O 0.617 1.811 -0.651; O 0.481 0.217 1.527; O -1.173 0.043 -1.888; O -1.161 -1.617 0.418; O 1.182 -0.818 -0.735; O -1.910 1.122 0.583; H 0.114 2.604 -0.328; H 0.799 1.930 -1.636; H -1.640 0.902 -2.073; H -0.613 -0.135 -2.693; H -1.951 -1.772 -0.158; H -1.458 -1.692 1.381; H -2.757 0.969 0.101; H -2.133 0.998 1.541; O 2.220 -2.038 -2.993; H 1.909 -1.703 -2.122; H 1.993 -2.980 -2.997; O -1.063 2.398 4.733; H -0.406 2.634 4.028; H -1.478 3.238 4.986; O 1.189 2.112 -3.190; H 0.662 2.811 -3.608; H 0.898 1.270 -3.623; O -3.180 -1.687 -1.393; H -2.501 -1.144 -1.861; H -3.383 -2.439 -1.970; O -1.838 -1.769 2.934; H -2.585 -2.363 3.105; H -2.170 -0.858 3.135; O -2.596 2.296 -2.363; H -2.233 3.006 -1.811; H -3.356 1.945 -1.852; O -4.284 0.755 -0.768; H -5.109 0.822 -0.263; H -4.175 -0.194 -1.003; O 0.363 -0.324 -4.051; H 1.035 -1.016 -3.844; H -0.041 -0.547 -4.923; O -0.951 3.657 0.490; H -1.569 2.890 0.537; H -1.416 4.371 0.029; O -2.610 0.816 3.197; H -2.101 1.413 3.811; H -3.548 0.996 3.362; O -0.796 -0.940 -6.471; H -1.741 -0.719 -6.497; H -0.411 -0.442 -7.210; O 0.670 2.809 2.672; H 0.165 3.303 1.995; H 0.677 1.893 2.323"}, {"species": "[VO(OH)(H₂O)₄]⁺", "spin": "doublet", "spins_tried": ["doublet"], "ωB97M-V_⟨S²⟩": 0.764, "coordination_number": 6, "shape": "distorted octahedral", "opposite_each_other": ["H₂O and H₂O", "H₂O and O", "H₂O and OH"], "bonds_to_the_centre": [{"donor": "O", "B3LYP-D4_lengths_Å": [1.595], "ωB97M-V_bond_orders": [2.03]}, {"donor": "OH", "B3LYP-D4_lengths_Å": [1.867], "ωB97M-V_bond_orders": [0.71]}, {"donor": "H₂O", "B3LYP-D4_lengths_Å": [2.069, 2.071, 2.141, 2.345], "ωB97M-V_bond_orders": [0.32, 0.32, 0.26, 0.14]}], "ωB97M-V_charges_e": {"V": 1.43, "H₂O, on average": 0.16, "OH": -0.52, "O": -0.56}, "ωB97M-V_spin_on_the_centre": 1.12, "most_positive_proton": {"on": "O", "ωB97M-V_charge_e": 0.444, "B3LYP-D4_bond_length_Å": 0.972}, "ωB97M-V_levels_eV": {"highest filled": -9.969, "lowest empty": 0.413}, "ωB97M-V_dipole_D": 13.17, "ωB97M-V_SMD_solvation_energy_kJ_per_mol": -404.9, "B3LYP-D4_zero_point_energy_kJ_per_mol": 304.3, "symmetry_number": 1, "searched": {"relaxations by the learned potential": 396, "constitutions ranked by DFT": 20, "forms that DFT began to relax": 12}, "other_forms": [{"form": "[VO(OH)(H₂O)₃]⁺", "spin": "doublet", "shape": "trigonal bipyramidal", "donors": {"OH": 1, "H₂O": 3, "O": 1}, "free_energy_above_it_with_no_outer_waters_kJ_per_mol": {"ωB97M-V": -0.2, "PBE0-D3(BJ)": -4.4, "r²SCAN-D4": 0.8, "LC-ωPBE-D3(BJ)": -4.4}}], "B3LYP-D4_harmonic_wavenumbers_cm⁻¹": "44 112 126 141 147 159 170 182 193 205 209 241 244 279 308 341 373 388 401 435 446 455 535 584 625 670 692 822 1011 1551 1581 1586 1596 3732 3735 3743 3756 3783 3806 3810 3822 3830", "B3LYP-D4_atoms_Å": "V 0.000 0.000 0.000; O 1.085 -1.622 -0.694; O -1.191 1.201 1.192; O 1.680 0.479 1.237; O -0.102 -1.381 1.892; O -1.513 -0.888 -0.638; O 0.427 1.083 -1.089; H 1.872 -1.896 -0.193; H 0.585 -2.431 -0.896; H -2.067 0.860 1.439; H -0.793 1.557 2.005; H 1.934 1.414 1.292; H 1.634 0.145 2.149; H -0.254 -2.313 1.667; H -0.823 -1.148 2.499; H -2.357 -0.414 -0.577", "its_clusters_with_outer_waters": [{"hydrogen_bonds_given_to_the_outer_waters": 8, "hydrogen_bonds_taken_from_them": 4, "ωB97M-V_charge_on_them_e": 0.36, "B3LYP-D4_bonds_to_the_centre_Å": {"O": [1.59], "OH": [1.968], "H₂O": [2.031, 2.066, 2.082, 2.333]}, "ωB97M-V_chemical_potential_less_that_with_no_outer_waters_kJ_per_mol": -33.2}, {"hydrogen_bonds_given_to_the_outer_waters": 9, "hydrogen_bonds_taken_from_them": 3, "ωB97M-V_charge_on_them_e": 0.33, "B3LYP-D4_bonds_to_the_centre_Å": {"O": [1.591], "OH": [1.944], "H₂O": [2.056, 2.061, 2.093, 2.336]}, "ωB97M-V_chemical_potential_less_that_with_no_outer_waters_kJ_per_mol": -20.9}, {"hydrogen_bonds_given_to_the_outer_waters": 8, "hydrogen_bonds_taken_from_them": 4, "ωB97M-V_charge_on_them_e": 0.36, "B3LYP-D4_bonds_to_the_centre_Å": {"O": [1.601], "OH": [1.948], "H₂O": [2.049, 2.069, 2.118, 2.219]}, "ωB97M-V_chemical_potential_less_that_with_no_outer_waters_kJ_per_mol": -30.6}], "the_first_cluster's_B3LYP-D4_atoms_Å": "V 0.000 0.000 0.000; O 1.504 -1.316 -0.522; O -1.372 1.066 1.052; O 1.401 1.221 0.938; O 0.250 -1.183 1.995; O -1.325 -1.407 -0.371; O -0.015 0.831 -1.356; H 2.332 -1.351 0.053; H 1.188 -2.242 -0.663; H -2.343 0.846 0.981; H -1.186 1.248 2.016; H 2.093 1.643 0.348; H 1.873 0.880 1.734; H 0.482 -2.139 1.893; H -0.509 -1.173 2.623; H -1.913 -1.150 -1.097; O -3.978 0.475 0.916; H -3.897 -0.478 1.162; H -4.467 0.888 1.644; O -1.909 -1.235 3.722; H -2.464 -1.622 2.997; H -1.831 -1.918 4.404; O -1.053 1.397 3.681; H -0.117 1.402 3.935; H -1.365 0.485 3.874; O -3.126 -2.052 1.462; H -2.412 -1.894 0.771; H -3.524 -2.912 1.264; O 0.058 -3.593 -0.784; H -0.108 -4.091 -1.598; H -0.625 -2.860 -0.727; O 2.766 -0.680 -2.963; H 2.224 -0.929 -2.183; H 2.919 -1.512 -3.437; O 3.283 2.331 -0.549; H 3.865 1.569 -0.813; H 2.933 2.684 -1.382; O 3.713 -1.402 0.919; H 3.476 -0.946 1.755; H 3.809 -2.359 1.157; O 2.498 -0.106 3.043; H 2.579 0.145 3.975; H 1.644 -0.592 2.942; O 4.755 0.128 -1.176; H 4.172 -0.189 -1.904; H 4.507 -0.442 -0.415; O 0.919 -3.843 1.742; H 0.564 -3.972 0.828; H 0.420 -4.447 2.312; O 3.654 -4.057 1.511; H 4.053 -4.312 2.357; H 2.679 -4.077 1.667"}], "run_times": ["a search by a learned potential (OrbMol-v2, with a cheap continuum), with single points by B3LYP-D4 in C-PCM water in PySCF, 3 runs (3 to 16 atoms): 18 to 159 s each on 8 vCPUs (AMD EPYC).", "relaxation of the likeliest forms by B3LYP-D4 in C-PCM water, in PySCF, 3 runs (15 to 16 atoms): 231 to 553 s each on 8 vCPUs (AMD EPYC, Intel Xeon).", "a search by a learned potential (OrbMol-v2, with a cheap continuum), with single points and forces by B3LYP-D4 in C-PCM water in PySCF, 3 runs (16 to 18 atoms): 188 to 237 s each on 8 vCPUs (AMD EPYC).", "relaxation of the likeliest forms by B3LYP-D4 in C-PCM water, in PySCF (3 atoms): 17 s on 4 vCPUs (AMD EPYC).", "vibrations by B3LYP-D4 in C-PCM water, in PySCF, 4 runs (2 to 12 atoms): 5 to 285 s each on 4 vCPUs (AMD EPYC).", "def2-TZVPD single points in PySCF, in four functionals in SMD water, and in ωB97M-V also in C-PCM and a vacuum, 10 runs (2 to 16 atoms): 5 to 480 s each on 4 vCPUs (AMD EPYC, Intel Xeon).", "vibrations by B3LYP-D4 in C-PCM water, in PySCF, 3 runs (13 to 16 atoms): 162 to 246 s each on 16 vCPUs (AMD EPYC).", "a search for forms with more bound waters by a learned potential (OrbMol-v2, with a cheap continuum), with single points by B3LYP-D4 in C-PCM water in PySCF (18 atoms): 81 s on 8 vCPUs (AMD EPYC).", "a search of outer waters by a learned potential (OrbMol-v2, with a cheap continuum), 6 runs (51 to 52 atoms): 564 to 1,126 s each on 32 vCPUs (AMD EPYC, Intel Xeon).", "relaxation with outer waters by B3LYP-D4 in C-PCM water, in PySCF, 9 runs (51 to 52 atoms): 712 to 1,266 s each on 16 vCPUs (AMD EPYC, Intel Xeon).", "a search of outer waters by a learned potential (OrbMol-v2, with a cheap continuum), with a closed-shell stand-in for the centre, 3 runs (51 atoms): 769 to 1,199 s each on 32 vCPUs (AMD EPYC, Intel Xeon).", "vibrations with outer waters by B3LYP-D4 in C-PCM water, in PySCF, 15 runs (51 to 52 atoms): 1,396 to 1,864 s each on 32 vCPUs (AMD EPYC, Intel Xeon).", "def2-TZVPD single points in PySCF, in three functionals in SMD water, 6 runs (51 to 52 atoms): 1,116 to 1,505 s each on 16 vCPUs (AMD EPYC, Intel Xeon).", "relaxation by B3LYP-D4 in C-PCM water, in PySCF (2 atoms): 17 s on 4 vCPUs (AMD EPYC)."]}